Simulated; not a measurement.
{"property": "adsorption energy", "adsorbate": "Ga2Cl6", "adsorbate_name": "gallium trichloride dimer", "adsorbate_formula": "Cl6Ga2", "surface": "bare Cu(111)", "series": ["Adsorption of Ga2Cl6 on the metals, nitrides and oxides that meet in selective deposition, changing the surface"], "definition": "The energy of the slab with one adsorbate, less those of the relaxed clean slab and the free adsorbate, so that a negative one means binding. It has no zero-point, thermal or spin–orbit term.", "method": "Plane-wave PAW DFT, with a dipole correction and Gaussian smearing of 0.2 eV, extrapolated to none. r²SCAN+rVV10 relaxed the slabs at a cutoff of 570 eV with a shifted 2×2 mesh, and their energies are single points with a shifted 4×4 mesh. rev-vdW-DF2 and vdW-DF2 each relaxed the lowest structure and its references again, with no search of its own (so a looser form may be lower in it) and with the slab scaled to its own lattice, at 510 eV (570 for vdW-DF2). The free adsorbate is in a box, at Γ with 0.01 eV of smearing. The DFT code's cutoffs are the middle of a smooth edge, and its single points have its search for lower electronic states. The slab's runs have no spin.", "slab": "The slab was cut from the bulk crystal, with 4 atomic layers. The lowest 2 are held at the bulk's places. Its cell has 64 Cu, and one adsorbate on one side, which is 1.14 per nm².", "search": "The learned potential PET-MAD with D3 and another learned potential proposed poses from 240 starts and 48 further moves. DFT took a few steps in 10 trials, and went on to relax 4. The search was for the whole molecule, and didn't look for its reactions, whose products may lie much lower. Starts were put in contact, so a barrier may lie between the gas and a structure here.", "known_errors": "Against 16 measured energies of NH₃ and small organic molecules on Cu, Ag, Au and Pt, r²SCAN+rVV10 failed our check. It missed them by 0.22 eV on average (31% of their mean), always binding too strongly, and changes between like cases by 0.22 eV (42%). The other methods' errors in the energies were 11% in rev-vdW-DF2, 34% in vdW-DF2 and 55% in RPBE (4 cases). None of those adsorbates had Cl or Ga. Against the RPA on its own structures, on Cu, Ru, Mo and TiN, r²SCAN+rVV10 bound molecules more strongly by 0.42 eV on average (44%, in 38 cases), and atoms and radicals by 0.45 eV (12%, in 17). rev-vdW-DF2 did so by 21% and 13%. In 70 random cases, two searches that were at least as thorough as this one differed by over 0.05 eV in five (by up to 1.2 eV, or about 50%), and in a sixth only one of them found a minimum with the molecule whole. So a lower structure is missed in a few per cent or more. In 25 cases, 1.3 to 2 times the area moved the energy by 0.02 eV on average (1%), and 0.19 at most. On ten metallic faces two more held layers moved CO's and O's energies by 0.06 eV on average (2%), and by 0.13 at most.", "doubts": ["Some of these results are doubtful; see the notes after them."], "adsorption_energy_eV": {"r²SCAN+rVV10": -2.62, "rev-vdW-DF2": null, "vdW-DF2": null}, "why_null": {"rev-vdW-DF2": "It didn't keep this form in that functional. It is split into Cl5Ga2 (bonded to the surface's Cu) and Cl (bonded to the surface's Cu). Within the adsorbate 2 Ga–Cl bonds opened.", "vdW-DF2": "It didn't keep this form in that functional. It is split into ClGa (bonded to the surface's Cu), Cl (bonded to the surface's Cu) and Cl4Ga (with no bond to the surface). Within the adsorbate 3 Ga–Cl bonds opened."}, "lower_product_from_another_start": {"about": "So in r²SCAN+rVV10 the whole adsorbate is at best metastable. The barrier to this wasn't calculated and may be high, and other products may lie lower.", "binding": "It is split into Cl3Ga2 (bonded to the surface's Cu) and 3 × Cl (bonded to the surface's Cu). Within the adsorbate 4 Ga–Cl bonds opened.", "energy_from_the_same_zero_eV": {"r²SCAN+rVV10": -3.65, "rev-vdW-DF2": -3.02, "vdW-DF2": -1.9}}, "in_r²SCAN+rVV10": {"geometry": {"about": "A bond here is a distance within 0.4 Å of the sum of two covalent radii, or 0.3 Å with H.", "binding": "1 of its Ga is bonded to 3 Cu of the surface; 1 of its Cl is bonded to 3 Cu of the surface; 3 of its Cl are each bonded to 1 Cu of the surface. Within the adsorbate 1 Ga–Cl bond opened.", "bonds_to_the_surface": {"adsorbate Ga (which had bonds to 4 Cl) to surface Cu": {"ang": [2.49, 2.49, 2.5], "bond_index_ICOBI": [0.24, 0.19, 0.26]}, "adsorbate Cl (which had bonds to 1 Ga) to surface Cu": {"ang": [2.45, 2.48, 2.5, 2.53, 2.74], "bond_index_ICOBI": [0.13, 0.12, 0.11, 0.12, 0.04]}, "adsorbate Cl (which had bonds to 2 Ga) to surface Cu": {"ang": [2.48], "bond_index_ICOBI": [0.11]}}, "height_of_its_lowest_Ga_over_the_outermost_Cu_ang": 1.97, "its_most_changed_bonds_free_and_adsorbed_ang": {"Ga–Cl": [[2.314, 4.143], [2.106, 2.615], [2.106, 2.295], [2.314, 2.204]]}, "largest_move_in_the_slab_but_for_H_ang": {"Cu": 0.13}, "shortest_distance_to_its_periodic_images_ang": 4.18}, "parts_of_the_energy_eV": {"straining_the_slab": 0.16, "straining_the_adsorbate": 3.99, "between_its_periodic_images_without_the_slab": -0.09, "joining_the_two_in_those_shapes": -6.68}, "rVV10's_term_within_the_whole_eV": -0.86, "bader_charges_e": {"net_on_the_adsorbate's_atoms": -0.88, "at_its_closest_bonds_before_and_after": {"adsorbate Ga (which had bonds to 4 Cl)": [1.65, 0.9], "adsorbate Cl (which had bonds to 2 Ga)": [-0.56, -0.58], "adsorbate Cl (which had bonds to 1 Ga)": [-0.55, -0.57], "surface Cu": [-0.03, -0.04]}}, "dipole_of_the_free_adsorbate_debye": 0.05, "work_function_clean_and_covered_eV": [4.93, 5.3], "d_band_centre_of_the_clean_site_from_the_fermi_level_eV": {"Cu": -2.6}, "other_relaxed_structures": [{"binding": "1 of its Ga is bonded to 3 Cu of the surface; 4 of its Cl are each bonded to 1 Cu of the surface. Within the adsorbate 1 Ga–Cl bond opened.", "closest_bonds": ["adsorbate Ga (which had bonds to 4 Cl) to surface Cu, 2.46 Å", "adsorbate Ga (which had bonds to 4 Cl) to surface Cu, 2.46 Å"], "energy_from_the_same_zero_eV": -2.59}], "structure": {"about": "In Å, from the slab's nearest atom, with z along the outward normal.", "cell_ang": [[10.07, 0.0, 0.0], [-5.035, 8.721, 0.0], [0.0, 0.0, 27.0]], "adsorbate": ["Ga -1.33 -3.53 1.92", "Cl -3.28 -2.50 2.54", "Cl 0.14 -1.38 2.02", "Cl -0.52 -4.27 4.04", "Ga 1.47 -5.34 3.69", "Cl 1.01 -7.11 2.45", "Cl 2.27 -5.80 5.60", "Cl 2.75 -4.02 2.48"], "nearest_atoms_of_the_slab": ["Cu 0.00 0.00 0.00", "Cu 2.52 -4.38 0.04", "Cu 1.28 -2.18 -0.03", "Cu -2.50 -4.43 -0.08", "Cu -1.26 -2.19 -0.18", "Cu 1.24 -6.58 0.03", "Cu -0.05 -4.39 -0.05", "Cu -3.78 -2.21 0.08", "Cu -0.02 -8.76 -0.08", "Cu 3.79 -2.20 -0.08", "Cu 2.50 -8.73 -0.10", "Cu -1.28 -6.59 -0.07", "Cu 5.04 -4.40 -0.07", "Cu 2.53 -0.01 -0.08", "Cu 3.79 -6.57 -0.07"]}}, "orbital_levels_from_the_vacuum_eV": {"about": "An empty level within 1.2 eV of the vacuum is left out.", "r²SCAN+rVV10": {"free_adsorbate": {"highest_filled": -8.42, "lowest_empty": -2.84}}}, "notes_on_the_results": {"doubts": ["It counts as whole, but has 2 Ga–Cl bonds stretched by over 18%, and so has gone part of the way to a reaction."]}, "runs_below": "They are those on the slab with its adsorbate, and any that ran out of memory. The references' had like inputs, and are left out with their warnings. The first steps were stopped after six on purpose, which the DFT code can call a failure.", "run_times": ["relaxations with a learned potential, and not DFT (72 atoms): 27 s on one shared H100.", "search for poses with the learned potential PET-MAD-S 1.6.0 and D3 (72 atoms): 674 s on 16 vCPUs (Intel Xeon).", "r²SCAN+rVV10 first steps from several poses in the DFT code, 3 runs (72 atoms): 558 to 971 s each on 8 vCPUs (AMD EPYC, Intel Xeon).", "r²SCAN+rVV10 relaxation, 3 runs (72 atoms): 96 to 256 s each on 8 vCPUs (AMD EPYC).", "r²SCAN+rVV10 single point, 4 runs (72 atoms): 362 to 710 s each on 16 vCPUs (AMD EPYC, Intel Xeon).", "rev-vdW-DF2 relaxation, 2 runs (72 atoms): 127 to 276 s each on 8 vCPUs (AMD EPYC).", "rev-vdW-DF2 single point, 2 runs (72 atoms): 83 to 92 s each on 16 vCPUs (AMD EPYC).", "vdW-DF2 relaxation, 2 runs (72 atoms): 303 to 840 s each on 8 vCPUs (AMD EPYC).", "vdW-DF2 single point, 2 runs (72 atoms): 73 to 236 s each on 16 vCPUs (AMD EPYC, Intel Xeon)."]}